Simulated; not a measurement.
{"step": "CHOH* → HCO* + H*", "face": "C54-TiSi₂(111)", "about": "Part of a network of reactions for the thermal atomic layer deposition of TiSi2 on itself. The slab was cut from the crystal at rev-vdW-DF2's lattice (a = 4.805, b = 8.267, c = 8.541 Å), and is 6.9 Å thick, with its lowest 42% of atoms held and Si outermost. In rev-vdW-DF2 it had the lowest surface energy of 26 endings of 9 low-index faces that aren't polar, each in its smallest cell, at chemical potentials midway between those of the film's equilibria with its two neighbouring solids. In rev-vdW-DF2's tests of this slab with Cl, CO and an adatom, a finer k-mesh than the energies' moved an energy of adsorption by up to 0.01 eV (1.1%), a wider cell (where the site was the same) by 0.006 eV (0.5%), and more held layers by 0.04 eV (3.5%), where the percentages are of those energies' mean size. The film is taken to be this form of the crystal, though it may grow in another, or be amorphous.", "method": "Plane-wave PAW DFT in our DFT code. rev-vdW-DF2 made the structures and vibrations, from starts that learned potentials proposed, and r²SCAN+rVV10, optB88-vdW and RPBE are single points on those structures. optB88-vdW is close kin to rev-vdW-DF2, so their agreement shows little, and RPBE has no dispersion, so it binds large fragments too weakly. A star marks what is adsorbed. Each fragment is alone in its cell on a clean face, where a film that grows is crowded and rough. Energies are electronic, with no zero-point energy unless they say so. The slab is Ti24Si48, with its lowest 30 atoms held, in a cell of 1.36 nm² by 22.5 Å, with a dipole correction. Its k-mesh is 2×2 shifted for structures and 3×3 for energies, which are extrapolated from a Gaussian smearing of 0.2 eV. Each energy had a search for lower electronic states. rev-vdW-DF2's also tested for a magnet, and the other methods have spin only where it found one. Wavenumbers are with the slab held still, so by the reduced mass the stretch of a bond to one of its atoms is too low, by up to about half where that atom is much the lighter. Reactants and products are each at their lowest found, and apart, from runs that aren't among those timed here. Atoms count as bonded within 1.22 times the sum of their covalent radii plus 0.1 Å, and hollows of different stacking aren't told apart.", "search": "The learned potential PET-MAD began 18 scans and 40 guesses with the bonds half made, and refined the lowest, which it also tried at 24 other places. Another learned potential climbed from 32 copies of the lowest tops. DFT tried 4 of the lowest paths, and a lower one may exist. Moves between sites and conformers are taken to be faster than the step. One calculator jumped between all these structures, which is the likely cause of any warning on its trajectory's energy.", "known_errors": ["Against 15 barriers of small molecules on Ru, Rh, Ir and NiAl, derived from measurements (three are those of functionals that match molecular beams, one of them RPBE), the mean absolute error was 0.41 eV (46% of the mean size) in rev-vdW-DF2, 0.50 (55%) in r²SCAN+rVV10, 0.35 (39%) in optB88-vdW and 0.16 (18%) in RPBE. On average rev-vdW-DF2 put the 7 from the gas 0.56 eV (77%) too low, the 5 splittings on the surface 0.29 eV (31%) too low and the 3 recombinations 0.28 eV (22%) too high. In rev-vdW-DF2, 29 differences between them of over 0.2 eV (0.87 on average) were 58% off, and 86% had the right sign. So rev-vdW-DF2 missed our pass mark (0.2 eV and 25%, with differences under 50% off and 85% right in sign). RPBE met it. Trends between faces are barely tested. No measured case had a halogen, a precursor or a large ligand, or was on Mo or a silicide.", "A random 162 steps were searched again on PET-MAD alone, about three times as hard and from another seed. In rev-vdW-DF2 its top was over 0.1 eV lower (about 14% of a typical barrier) in 24, and that much higher in 11. Only 10 of the lower ones were converged saddles that lead to the products, and those were at most 0.5 eV lower.", "As a test of the program alone, VASP made r²SCAN+rVV10 single points on the same structures for 1099 steps of smaller fragments without spin. Its barriers differed from our DFT code's by a mean 0.004 eV (0.6% of their mean size), and by at most 0.03."], "outcome": "The top is a saddle that was converged on DFT's forces, with a negative curvature along its mode. DFT relaxations from its two sides gave the structures before and after it. Those could stop at 0.05 eV/Å, so either may be a shelf and no true minimum.", "top_above_the_reactants_eV": {"rev-vdW-DF2": 0.53, "r²SCAN+rVV10": 0.62, "optB88-vdW": 0.54, "RPBE": 0.55, "range": "0.09 eV, 16% of their mean size (0.09 eV without RPBE)"}, "reaction_energy_eV": {"rev-vdW-DF2": -0.8, "r²SCAN+rVV10": -0.81, "optB88-vdW": -0.85, "RPBE": -0.67, "range": "0.18 eV, 23% of their mean size (0.05 eV without RPBE)", "signs": "agree"}, "rates": {"about": "By transition-state theory, at kT/h over the highest in free energy of the top and the two sides, with no tunnelling, diffusion or count of equivalent paths. Where two fragments meet, a constant is per site, and is to be multiplied by both coverages. The adsorbate's atoms vibrate harmonically on a rigid slab, with imaginary modes and those under 50 cm⁻¹ raised to that, which understates the entropy of what is loosely bound.", "°C": [200, 300, 400], "forward": {"rev-vdW-DF2_zero_point_change_to_the_top_eV": -0.19, "rev-vdW-DF2_prefactor_over_the_top_at_300_°C_per_s": "6.6e+12", "log10_rate_constant_per_s": {"rev-vdW-DF2": [9.2, 9.9, 10.4], "r²SCAN+rVV10": [8.3, 9.1, 9.7], "optB88-vdW": [9.1, 9.8, 10.3], "RPBE": [9.0, 9.7, 10.2], "range": [0.9, 0.8, 0.7], "range_without_RPBE": [0.9, 0.8, 0.7]}}, "backward": {"rev-vdW-DF2_zero_point_change_to_the_top_eV": -0.08, "rev-vdW-DF2_prefactor_over_the_top_at_300_°C_per_s": "2.0e+13", "log10_rate_constant_per_s": {"rev-vdW-DF2": [0.0, 2.4, 4.1], "r²SCAN+rVV10": [-1.1, 1.5, 3.3], "optB88-vdW": [-0.7, 1.8, 3.6], "RPBE": [1.2, 3.4, 4.9], "range": [2.3, 1.9, 1.6], "range_without_RPBE": [1.1, 0.9, 0.8]}}}, "in_rev-vdW-DF2": {"apart": {"CHOH*": "C to 1 Si and 1 Ti; O to 1 Ti", "HCO*": "C to 1 Si and 1 Ti; O to 1 Si and 1 Ti", "H*": "H to 1 Si and 1 Ti"}, "along_the_path": {"before": {"eV_against_the_top_on_the_structures_mesh": -0.52, "parting_O3–H4_Å": 0.98, "bonded": "C to 1 Si and 1 Ti; O to 1 Ti"}, "top": {"eV_against_the_top_on_the_structures_mesh": 0.0, "parting_O3–H4_Å": 1.39, "bonded": "C to 1 Si and 1 Ti; O to 1 Ti; H to 1 Si and 1 Ti"}, "after": {"eV_against_the_top_on_the_structures_mesh": -0.64, "parting_O3–H4_Å": 2.3, "bonded": "C to 1 Si and 1 Ti; O to 1 Ti; H to 1 Si and 2 Ti"}}, "at_the_top": {"bonds_to_the_slab_Å": {"C1–Si(s)": [1.85], "C1–Ti(s)": [2.29], "O3–Ti(s)": [2.23], "H4–Si(s)": [1.73], "H4–Ti(s)": [2.03]}, "own_bonds_Å": {"C1–H2": 1.1, "C1–O3": 1.33}, "bader_charge_e": -1.39, "bader_charges_e": {"C1": -0.31, "H2": 0.06, "O3": -1.03, "H4": -0.11}, "work_function_eV": {"clean": 4.68, "with_it": 4.68}, "d_band_centre_of_the_bonded_atoms_when_clean_eV": 1.13, "largest_move_of_a_slab_atom_Å": 0.42, "wavenumbers_cm-1": "853i 114 270 359 374 584 670 677 1037 1181 1234 2959", "structure_Å": "C1 0.00 0.00 1.12; H2 -0.68 0.67 1.66; O3 1.31 0.17 1.28; H4 1.78 1.38 0.78; Ti(s) 0.96 0.56 -0.89; Si(s) -0.58 -1.45 0.11; Si(s) 2.13 2.90 0.03"}}, "run_times": ["a search for a fragment's poses with the learned potential PET-MAD (76 atoms): 245 s on 16 vCPUs (Intel Xeon).", "a search for a step's saddles with the learned potential PET-MAD (76 atoms): 718 s on 16 vCPUs (Intel Xeon).", "rev-vdW-DF2 search for a saddle and its ends in our DFT code, with the learned potential PET-MAD choosing the steps, 2 runs (76 atoms): 265 to 579 s each on 16 vCPUs (AMD EPYC).", "rev-vdW-DF2 relaxation of a slab in our DFT code (72 atoms): 25 s on 16 vCPUs (AMD EPYC).", "rev-vdW-DF2 single point on a slab in our DFT code, with a search for lower electronic states, 3 runs (72 to 76 atoms): 15 to 176 s each on 16 vCPUs (AMD EPYC).", "r²SCAN+rVV10 single point on a slab in our DFT code, with a search for lower electronic states, 2 runs (72 to 76 atoms): 68 to 130 s each on 16 vCPUs (AMD EPYC).", "optB88-vdW single point on a slab in our DFT code, with a search for lower electronic states, 2 runs (72 to 76 atoms): 23 to 38 s each on 16 vCPUs (AMD EPYC).", "RPBE single point on a slab in our DFT code, with a search for lower electronic states, 2 runs (72 to 76 atoms): 31 to 33 s each on 16 vCPUs (AMD EPYC).", "searches for saddles and their ends with a learned potential, and not DFT (76 atoms): 44 s on one shared H100.", "rev-vdW-DF2 force constants of an adsorbate by finite differences in our DFT code (76 atoms): 377 s on 16 vCPUs (AMD EPYC)."]}